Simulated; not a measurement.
{"formula": "PaPdP2", "space_group": "I4/mmm", "property": "electric field gradients and quadrupole couplings", "method": {"name": "r²SCAN", "program": "dft", "known_error": "In our tests on 74 crystals, 83 quadrupole couplings of various elements lay typically 10% from the measured ones, and within 25% four times in five, though small ones can be far off."}, "notes": ["The gradients are for atoms at rest. Vzz is the tensor's principal value of largest size. A site's number counts its element's sites in the structure's order.", "Spin–orbit coupling is left out, which can move the gradients at and beside Pa. In our tests it moved some heavy elements' by next to nothing, and Bi's in Bi₂Se₃ by over half.", "The remaining notes are on the crystal's structure and ground state.", "Few compounds of Pa have been made, so a missing competing phase is likelier than usual.", "DFT can miss strong correlation in the 5f bands of protactinium, so the real states at the Fermi level may be quite different."], "structure": {"cell": {"a": 3.9, "c": 18.463}, "sites": [["Pa", "4e", 0, 0, 0.1115], ["Pd", "4d", 0, 0.5, 0.25], ["P", "4c", 0, 0.5, 0], ["P", "4e", 0, 0, 0.3403]], "relaxed_in": "r²SCAN", "starting_structure": "a calculated one from the Alexandria database"}, "values": {"sites": {"Pa": {"Vzz_1e21_V_per_m2": null}, "Pd": {"Vzz_1e21_V_per_m2": null}, "P1": {"Vzz_1e21_V_per_m2": -10.6, "asymmetry": 0.71, "Vzz_axis": "along c"}, "P2": {"Vzz_1e21_V_per_m2": 5.03, "asymmetry": 0.0, "Vzz_axis": "along c"}}}, "ground_state": {"method": "r²SCAN", "program": "dft", "energy_above_hull_meV_per_atom": 0, "magnetic_order": "none"}, "notes_on_the_results": {"notes": ["In 10²¹ V/m², Vzz comes out as +12.0 (asymmetry 0.00) at Pa. That isn't given as a value, since the f shell may be partly filled, and this calculation can't be relied on for which of its orbitals are filled.", "In 10²¹ V/m², Vzz comes out as +4.17 (asymmetry 0.00) at Pd. That isn't given as a value, since it's what is left of large parts that cancel, on which our codes have disagreed.", "By Löwdin's projections, P1's p orbital along the axis of Vzz holds 1.28 electrons, and the two across it 1.02 each on average; P2's p orbital along the axis of Vzz holds 1.15 electrons, and the two across it 1.23 each on average. These counts move charge from anions to cations, so they compare only between sites with like neighbours, and to about 0.03 electron. In our tests such counts followed large changes of a gradient, but not always those of about 10%."]}, "run_times": {"this_property": ["r²SCAN single point with electric field gradients (8 atoms, 2,700 k-points): 41 s on 16 vCPUs (Intel Xeon).", "r²SCAN single point with electric field gradients (8 atoms, 1,600 k-points): 2.3 min on 4 vCPUs (Intel Xeon).", "r²SCAN single point (8 atoms, 675 k-points): 88 s on 4 vCPUs (Intel Xeon).", "Together these used 26 vCPU-minutes."]}}